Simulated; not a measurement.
{"formula": "Y4Zr3O12", "space_group": "P1", "property": "Raman spectrum", "method": {"name": "harmonic modes at Γ, from force constants, Born charges and Raman tensors by perturbation theory in r²SCAN, with Placzek's formula for a powder's areas at 532 nm and 300 K, off resonance", "program": "The DFT code, with our own scripts for the modes, their symmetries and their areas", "known_error": "In our tests on 40 insulators, half of 110 measured Raman lines were met within 1.4%, and nine in ten within 7%; the line of largest area was the one that is measured strongest in 8 of 10 crystals (whose spectra we took from memory), and no efficiency was set against a measured one."}, "notes": ["Strongest means of largest area. Widths aren't calculated, and a narrow line may stand taller.", "Only a few kinds of bond are examined in naming a mode's motion, so it may also stretch others.", "Stability away from Γ wasn't calculated.", "The remaining notes are on the crystal's structure and ground state.", "The gap in r²SCAN is typically 20 to 30% too narrow, by our tests."], "caution": "Some of these results are doubtful; see the notes after them.", "values": {"lines_allowed_by_symmetry": 54, "strongest_line_cm-1": 452, "strongest_line_percent_of_area": 7, "strongest_line_efficiency_1e-9_per_cm_per_sr": 29, "total_efficiency_1e-9_per_cm_per_sr": 440, "lines": [{"frequency_cm-1": 107, "symmetry": "A", "area_percent_of_strongest": 77, "kinetic_energy_and_motion": "Zr 44%, Y 32%, O 24%"}, {"frequency_cm-1": 124, "symmetry": "A", "area_percent_of_strongest": 11, "kinetic_energy_and_motion": "Zr 48%, Y 31%, O 21%"}, {"frequency_cm-1": 130, "symmetry": "A", "area_percent_of_strongest": 5, "kinetic_energy_and_motion": "Y 84%"}, {"frequency_cm-1": 136, "symmetry": "A", "area_percent_of_strongest": 24, "kinetic_energy_and_motion": "Y 45%, O 30%, Zr 24%"}, {"frequency_cm-1": 149, "symmetry": "A", "area_percent_of_strongest": 18, "kinetic_energy_and_motion": "Y 57%, Zr 36%"}, {"frequency_cm-1": 153, "symmetry": "A", "area_percent_of_strongest": 15, "kinetic_energy_and_motion": "Y 69%, Zr 19%"}, {"frequency_cm-1": 162, "symmetry": "A", "area_percent_of_strongest": 26, "kinetic_energy_and_motion": "Y 54%, Zr 35%"}, {"frequency_cm-1": 169, "symmetry": "A", "area_percent_of_strongest": 11, "kinetic_energy_and_motion": "Y 48%, O 33%, Zr 20%"}, {"frequency_cm-1": 183, "symmetry": "A", "area_percent_of_strongest": 4, "kinetic_energy_and_motion": "Zr 50%, O 29%, Y 22%"}, {"frequency_cm-1": 192, "symmetry": "A", "area_percent_of_strongest": 11, "kinetic_energy_and_motion": "O 43%, Zr 31%, Y 25%"}, {"frequency_cm-1": 195, "symmetry": "A", "area_percent_of_strongest": 31, "kinetic_energy_and_motion": "Y 62%, Zr 21%, O 16%"}, {"frequency_cm-1": 198, "symmetry": "A", "area_percent_of_strongest": 38, "kinetic_energy_and_motion": "Y 51%, Zr 35%"}, {"frequency_cm-1": 209, "symmetry": "A", "area_percent_of_strongest": 3, "kinetic_energy_and_motion": "Y 58%, Zr 27%, O 15%"}, {"frequency_cm-1": 211, "symmetry": "A", "area_percent_of_strongest": 10, "kinetic_energy_and_motion": "Y 59%, Zr 26%, O 15%"}, {"frequency_cm-1": 218, "symmetry": "A", "area_percent_of_strongest": 9, "kinetic_energy_and_motion": "Zr 45%, Y 44%"}, {"frequency_cm-1": 236, "symmetry": "A", "area_percent_of_strongest": 15, "kinetic_energy_and_motion": "O 42%, Y 37%, Zr 21%"}, {"frequency_cm-1": 248, "symmetry": "A", "area_percent_of_strongest": 17, "kinetic_energy_and_motion": "O 40%, Y 37%, Zr 23%"}, {"frequency_cm-1": 255, "symmetry": "A", "area_percent_of_strongest": 37, "kinetic_energy_and_motion": "O 41%, Y 34%, Zr 25%"}, {"frequency_cm-1": 273, "symmetry": "A", "area_percent_of_strongest": 13, "kinetic_energy_and_motion": "O 52%, Y 31%, Zr 17%"}, {"frequency_cm-1": 279, "symmetry": "A", "area_percent_of_strongest": 59, "kinetic_energy_and_motion": "O 55%, Y 25%, Zr 21%; stretches Y–O"}, {"frequency_cm-1": 296, "symmetry": "A", "area_percent_of_strongest": 40, "kinetic_energy_and_motion": "O 51%, Y 25%, Zr 24%"}, {"frequency_cm-1": 301, "symmetry": "A", "area_percent_of_strongest": 11, "kinetic_energy_and_motion": "O 55%, Zr 23%, Y 22%; stretches Y–O"}, {"frequency_cm-1": 303, "symmetry": "A", "area_percent_of_strongest": 10, "kinetic_energy_and_motion": "O 45%, Zr 38%, Y 16%"}, {"frequency_cm-1": 316, "symmetry": "A", "area_percent_of_strongest": 13, "kinetic_energy_and_motion": "O 85%"}, {"frequency_cm-1": 326, "symmetry": "A", "area_percent_of_strongest": 36, "kinetic_energy_and_motion": "O 83%"}, {"frequency_cm-1": 335, "symmetry": "A", "area_percent_of_strongest": 26, "kinetic_energy_and_motion": "O 79%; stretches Y–O"}, {"frequency_cm-1": 335, "symmetry": "A", "area_percent_of_strongest": 17, "kinetic_energy_and_motion": "O 88%; stretches Y–O"}, {"frequency_cm-1": 345, "symmetry": "A", "area_percent_of_strongest": 37, "kinetic_energy_and_motion": "O 85%"}, {"frequency_cm-1": 349, "symmetry": "A", "area_percent_of_strongest": 63, "kinetic_energy_and_motion": "O 84%; stretches Y–O"}, {"frequency_cm-1": 358, "symmetry": "A", "area_percent_of_strongest": 15, "kinetic_energy_and_motion": "O 72%, Zr 25%; stretches Zr–O and Y–O"}, {"frequency_cm-1": 362, "symmetry": "A", "area_percent_of_strongest": 14, "kinetic_energy_and_motion": "O 84%; stretches Y–O and Zr–O"}, {"frequency_cm-1": 371, "symmetry": "A", "area_percent_of_strongest": 28, "kinetic_energy_and_motion": "O 92%; stretches Y–O and Zr–O"}, {"frequency_cm-1": 381, "symmetry": "A", "area_percent_of_strongest": 54, "kinetic_energy_and_motion": "O 84%; stretches Y–O and Zr–O"}, {"frequency_cm-1": 387, "symmetry": "A", "area_percent_of_strongest": 37, "kinetic_energy_and_motion": "O 86%; stretches Y–O"}, {"frequency_cm-1": 396, "symmetry": "A", "area_percent_of_strongest": 57, "kinetic_energy_and_motion": "O 93%; stretches Y–O"}, {"frequency_cm-1": 409, "symmetry": "A", "area_percent_of_strongest": 13, "kinetic_energy_and_motion": "O 93%; stretches Y–O"}, {"frequency_cm-1": 415, "symmetry": "A", "area_percent_of_strongest": 60, "kinetic_energy_and_motion": "O 95%; stretches Y–O"}, {"frequency_cm-1": 418, "symmetry": "A", "area_percent_of_strongest": 67, "kinetic_energy_and_motion": "O 94%; stretches Y–O and Zr–O"}, {"frequency_cm-1": 419, "symmetry": "A", "area_percent_of_strongest": 26, "kinetic_energy_and_motion": "O 95%; stretches Y–O and Zr–O"}, {"frequency_cm-1": 452, "symmetry": "A", "area_percent_of_strongest": 100, "kinetic_energy_and_motion": "O 95%; stretches Y–O and Zr–O"}, {"frequency_cm-1": 473, "symmetry": "A", "area_percent_of_strongest": 96, "kinetic_energy_and_motion": "O 95%; stretches Y–O and Zr–O"}, {"frequency_cm-1": 481, "symmetry": "A", "area_percent_of_strongest": 54, "kinetic_energy_and_motion": "O 97%; stretches Y–O"}, {"frequency_cm-1": 496, "symmetry": "A", "area_percent_of_strongest": 8, "kinetic_energy_and_motion": "O 98%; stretches Zr–O"}, {"frequency_cm-1": 510, "symmetry": "A", "area_percent_of_strongest": 14, "kinetic_energy_and_motion": "O 99%; stretches Y–O and Zr–O"}, {"frequency_cm-1": 523, "symmetry": "A", "area_percent_of_strongest": 10, "kinetic_energy_and_motion": "O 98%; stretches Y–O and Zr–O"}, {"frequency_cm-1": 530, "symmetry": "A", "area_percent_of_strongest": 4, "kinetic_energy_and_motion": "O 98%; stretches Zr–O and Y–O"}, {"frequency_cm-1": 547, "symmetry": "A", "area_percent_of_strongest": 14, "kinetic_energy_and_motion": "O 99%; stretches Zr–O"}, {"frequency_cm-1": 557, "symmetry": "A", "area_percent_of_strongest": 7, "kinetic_energy_and_motion": "O 99%; stretches Zr–O"}, {"frequency_cm-1": 568, "symmetry": "A", "area_percent_of_strongest": 9, "kinetic_energy_and_motion": "O 98%; stretches Y–O"}, {"frequency_cm-1": 587, "symmetry": "A", "area_percent_of_strongest": 13, "kinetic_energy_and_motion": "O 97%; stretches Y–O"}, {"frequency_cm-1": 595, "symmetry": "A", "area_percent_of_strongest": 21, "kinetic_energy_and_motion": "O 98%; stretches Y–O"}, {"frequency_cm-1": 647, "symmetry": "A", "area_percent_of_strongest": 38, "kinetic_energy_and_motion": "O 98%; stretches Zr–O and Y–O"}, {"frequency_cm-1": 665, "symmetry": "A", "area_percent_of_strongest": 14, "kinetic_energy_and_motion": "O 98%; stretches Zr–O"}, {"frequency_cm-1": 712, "symmetry": "A", "area_percent_of_strongest": 24, "kinetic_energy_and_motion": "O 99%; stretches Zr–O"}], "optical_modes_by_where_symmetry_allows_them": {"Raman and infrared": "54A"}, "mean_electronic_permittivity": 4.26}, "structure": {"cell": {"a": 6.373, "b": 6.394, "c": 6.392, "alpha": 98.85, "beta": 99.26, "gamma": 99.69}, "sites": [["Y", "1a", 0, 0, 0], ["Y", "1a", 0.0912, 0.2527, 0.5551], ["Y", "1a", 0.3928, 0.7812, 0.7246], ["Y", "1a", 0.5581, 0.0796, 0.2558], ["Zr", "1a", 0.3122, 0.5295, 0.1651], ["Zr", "1a", 0.7021, 0.3934, 0.8627], ["Zr", "1a", 0.8401, 0.7004, 0.4696], ["O", "1a", 0.0188, 0.3544, 0.954], ["O", "1a", 0.106, 0.9509, 0.679], ["O", "1a", 0.1141, 0.5733, 0.4223], ["O", "1a", 0.2724, 0.2283, 0.2738], ["O", "1a", 0.2769, 0.8077, 0.0493], ["O", "1a", 0.3815, 0.4461, 0.8044], ["O", "1a", 0.5209, 0.783, 0.4239], ["O", "1a", 0.6262, 0.0795, 0.9188], ["O", "1a", 0.6447, 0.4837, 0.1815], ["O", "1a", 0.7534, 0.3165, 0.5493], ["O", "1a", 0.7715, 0.7043, 0.7838], ["O", "1a", 0.8764, 0.9546, 0.2981]], "relaxed_in": "r²SCAN", "starting_structure": "a calculated one from the Materials Project"}, "ground_state": {"method": "r²SCAN", "program": "dft", "energy_above_hull_meV_per_atom": 7, "magnetic_order": "none"}, "notes_on_the_results": {"notes": ["The line at 473 cm⁻¹ is 96% as strong as the strongest, so a small error could make them change places.", "In the vibration at 452 cm⁻¹, with the largest move of an atom taken as 0.1 Å, the first-order changes of length include −0.07 to +0.09 Å for Zr–O (2.06 to 2.41 Å long, and changing most at 2.18) and −0.08 to +0.10 Å for Y–O (2.20 to 2.52 Å long, and changing most at 2.25).", "For the three strongest lines, the sites with at least 15% of the kinetic energy are: O10 (17%) and O9 (15%) in the A line at 452 cm⁻¹; O11 (21%) and O9 (17%) in the A line at 473 cm⁻¹; Zr3 (21%), Zr1 (21%) and Y2 (16%) in the A line at 107 cm⁻¹. An element's sites are numbered in the structure's order.", "Polar modes are given at their transverse frequencies, with only the Raman area that is scattered within about 15 cm⁻¹ of those. Their longitudinal and oblique waves scatter at other frequencies, up to 717 cm⁻¹, and are left out of the lines, the total and the shares.", "The remaining notes are on the crystal's structure and ground state.", "The crystal lies 7 meV per atom above another structure of this formula, one from the Materials Project in space group P-1."]}, "run_times": {"this_property": ["r²SCAN DFPT Γ-point phonons, permittivity and Born charges with their ground state (19 atoms, 48 k-points, further k-points of its own for the field's response): 65 s on 16 vCPUs (AMD EPYC).", "r²SCAN DFPT Raman tensors and χ⁽²⁾ with their ground state (19 atoms, 3×3×3 k-mesh, further k-points of its own for the field's response): 1.8 min on 16 vCPUs (AMD EPYC).", "Together these used 46 vCPU-minutes."]}}